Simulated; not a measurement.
{"formula": "TlCaSeBr", "space_group": "R3m", "property": "relaxed structure and formation energy", "method": {"name": "r²SCAN+rVV10", "program": "our DFT code", "known_error": "On layered crystals in our tests, it missed measured formation enthalpies by 0.08 eV per atom and volumes by 1.9% on average. Its competing phases and elements may have used any of our builds. Put on one zero, their energies agreed within 0.13 meV per atom in nine of ten, but about one magnetic run in fifty ended in another state."}, "notes": ["A learned potential took the relaxation's first steps, and DFT finished it. No distortion of lower symmetry was looked for, except any that an order of spins or orbitals brings, so the crystal may be unstable against one.", "The values with spin–orbit coupling rest on a further run, with no atom moved. All the others leave it out. In our tests on six compounds, our DFT code and VASP differed by 0.01 eV per atom on average in the coupling's effect on the formation energy.", "The hull is built from a list of measured and predicted phases of these elements, in the same method. Most of those were relaxed by a learned potential and then loosely by DFT, which in a few left the potential's cell as it was.", "Without spin–orbit coupling, which lowers free atoms of Tl, Pb, Bi and Po, the cohesive energy is too high.", "Our list of phases has no other structure of this formula, so none was compared.", "Without spin–orbit coupling, the gap in r²SCAN+rVV10 of a halide of Tl or Pb is typically about 10% too narrow.", "With spin–orbit coupling a gap in r²SCAN+rVV10 is usually too narrow, so it needn't be nearer the real one than the gap without."], "structure": {"cell": {"a": 4.212, "c": 24.083}, "sites": [["Tl", "3a", 0, 0, 0], ["Ca", "3a", 0, 0, 0.1888], ["Se", "3a", 0, 0, 0.5874], ["Br", "3a", 0, 0, 0.7851]], "relaxed_in": "r²SCAN+rVV10", "before_relaxation": {"source": "a calculated one from the Alexandria database", "space_group": "R3m", "cell": {"a": 4.29, "c": 24.723}, "sites": [["Tl", "3a", 0, 0, 0], ["Ca", "3a", 0, 0, 0.1924], ["Se", "3a", 0, 0, 0.5895], ["Br", "3a", 0, 0, 0.7909]]}}, "values": {"formation_energy_eV_per_atom": -1.613, "energy_above_hull_meV_per_atom": 33, "cohesive_energy_eV_per_atom": 3.8, "band_gap_eV": 2.58, "gap_is_direct": false, "least_direct_gap_eV": 2.96, "density_g_per_cm3": 5.43, "volume_Å3_per_atom": 30.84, "magnetic_order": "none", "formation_energy_with_spin_orbit_eV_per_atom": -1.578, "band_gap_with_spin_orbit_eV": 2.38, "least_direct_gap_with_spin_orbit_eV": 2.79, "dimensions_of_bonding": 2, "is_polar": true, "nearest_neighbours_Å": {"Ca–Se": 2.9, "Ca–Br": 2.96, "Tl–Se": 3.09}, "neighbours": {"Tl": "3 Se at 3.09 Å [TlSe₃ trigonal pyramid]", "Ca": "3 Se at 2.90 Å and 3 Br at 2.96 Å [CaSe₃Br₃ octahedron]", "Se": "3 Ca at 2.90 Å and 3 Tl at 3.09 Å", "Br": "3 Ca at 2.96 Å"}, "lowest_mixture_of_other_formulas": [{"formula": "TlBr", "space_group": "Pm-3m", "share_of_atoms": 0.5, "formation_energy_eV_per_atom": -0.954, "structure_is_from": "the Materials Project"}, {"formula": "CaSe", "space_group": "Fm-3m", "share_of_atoms": 0.5, "formation_energy_eV_per_atom": -2.337, "structure_is_from": "the Materials Project"}], "energy_above_that_mixture_meV_per_atom": 33}, "notes_on_the_results": {"notes": ["Through its 3 Se, Tl shares edges with 3 Ca, and corners with 6 Tl (Tl–Se–Tl 86°) and 3 Ca. Through its 3 Se and 3 Br, Ca shares edges with 3 Tl and 6 Ca, and corners with 3 Tl.", "The strongest bonds, judged by their lengths, form layers, and the shortest contact between those is Tl–Br at 3.75 Å.", "The formation energy is relative to hcp Tl, fcc Ca, trigonal Se and solid Br₂.", "No moments survive from a start with parallel spins.", "The band gap is indirect, from the zone-boundary point k = (0, 0, 1.5) to the zone-boundary point k = (0.5, 0, 0.5). The least direct gap lies at the zone-boundary point k = (0, 0, 1.5). Here k is in the reciprocal axes of the conventional cell."]}, "run_times": {"relaxation_and_ground_state": ["The learned potential PET-MAD, first guess at the structure, which DFT may not use (4 atoms): 11 s on 4 vCPUs (AMD EPYC).", "Our DFT code, r²SCAN+rVV10 single point, 2 runs (4 atoms): 4 s (50 k-points) and 8 s (81 k-points, spin-polarised) on 4 vCPUs (Intel Xeon).", "Our DFT code, r²SCAN+rVV10 relaxation, 2 runs (4 atoms): 8 s (392 k-points, 2 steps) and 26 s (81 k-points, 7 steps) on 4 vCPUs (Intel Xeon).", "Our DFT code, r²SCAN+rVV10 single point with band energies, 2 runs (4 atoms, 100 k-points): 5 s (bands at 8 k-points) and 19 s (bands at 50 k-points) on 4 vCPUs (Intel Xeon).", "Our DFT code, r²SCAN+rVV10+SOC single point with band energies (4 atoms, 50 k-points, bands at 9 k-points): 9 s on 4 vCPUs (Intel Xeon).", "Our DFT code, r²SCAN+rVV10+SOC single point with band energies (4 atoms, 50 k-points, with a search for the band edges over many further k-points): 7 s on 16 vCPUs (Intel Xeon).", "Together these used 7.9 vCPU-minutes."]}}